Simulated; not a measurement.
{"formula": "La4PTe3", "space_group": "Cmmm", "property": "optical response and colour of a metal", "method": {"name": "r²SCAN+rVV10", "program": "dft", "known_error": "In our tests on 21 metals, its reflectance near 633 nm missed the measured one by 4 percentage points in the median, but by 19 to 28 in copper, TiN and AuAl₂, and in an earlier test by 38 in VN."}, "notes": ["The spectrum is that of independent particles, without local fields or spin–orbit coupling. The free electrons' damping isn't calculated, but taken as 0.1 eV. The transitions between bands are smeared by 0.1 eV, and their lifetimes, which would smooth peaks and dips, are left out.", "A reflectance is a flat surface's at normal incidence, and the colour is that of its mirror reflection in daylight. They and ε are means over polarisations. The film is free-standing and has that mean ε, and the sunlight is AM1.5G. The sphere is far smaller than the wavelength, and a value for a range is a mean over photon energy. The dip is the lowest clear local minimum from 390 to 750 nm, and its place is only rough.", "r²SCAN+rVV10 misplaces the f levels of La, so the transitions from or to them are unreliable.", "The lowest plasmon is taken as the first energy at which ε₁ rises through zero with an ε₂ under 2, or under 5 if that zero is sharp. The strongest peak of energy loss can lie far higher. Over 8 eV ε₁ often grazes zero, so the plasmon can be many eV wide, and another zero could have counted. Its energy hasn't been tested against measurement."], "values": {"unscreened_plasma_energy_of_free_electrons_eV": 2.79, "least_unscreened_plasma_energy_over_polarisations_eV": 2.54, "polarisation_of_plasmon_and_onset": "along c", "lowest_plasmon_eV": 10.47, "interband_onset_eV": null, "reflectance_percent": {"450 nm": 23, "550 nm": 20, "633 nm": 13, "650 nm": 12}, "permittivity_at_633_nm": {"ε1": 3.3, "ε2": 2.2}, "dip_in_reflectance": {"wavelength_nm": 670, "reflectance_percent": 12}, "interband_ε2": {"0.5 eV": 44, "0.75 eV": 25, "1 eV": 12, "1.25 eV": 5.2, "1.5 eV": 2.9, "2 eV": 2.1, "3 eV": 4.3, "5 eV": 9.5}, "colour_CIELAB": {"L*": 51, "a*": -8, "b*": -8, "C*": 11}, "sunlight_absorbed_by_an_opaque_piece_percent": 60, "daylight_through_a_10_nm_film_percent": 71, "width_of_hyperbolic_range_eV": 0.0, "absorption_of_a_small_sphere_in_water_um2_per_um3": {"400 to 700 nm": 10, "700 to 1350 nm": 21}, "mean_interband_ε2_from_800_to_2500_nm": 15}, "structure": {"cell": {"a": 9.12, "b": 12.735, "c": 4.442}, "sites": [["La", "4g", 0.2788, 0, 0], ["La", "4j", 0, 0.267, 0.5], ["P", "2c", 0.5, 0, 0.5], ["Te", "2d", 0, 0, 0.5], ["Te", "4e", 0.25, 0.25, 0]], "relaxed_in": "r²SCAN+rVV10", "starting_structure": "a calculated one from the Alexandria database"}, "ground_state": {"method": "r²SCAN+rVV10", "program": "dft", "energy_above_hull_meV_per_atom": 6, "magnetic_order": "none"}, "notes_on_the_results": {"notes": ["The free electrons' plasma energy is 2.79 eV (2.5 along a, 2.8 along b and 3.0 along c). The plasmon is given for light polarised along c, where the crystal conducts best. That polarisation's ε₁ first rises through zero at 1.67 eV, but with an ε₂ of 2.2 that is too damped to count as a plasmon. With such a loss a zero counts only if its width is under a fifth of its energy, and this one's width is 0.37 eV. The lowest zero that is sharp, or has little loss, is the plasmon at 10.47 eV.", "Up to 8 eV, the mean ε₂ of the transitions between bands has a local peak of 10 at 4.8 eV. For light polarised along c, the ε₂ of the transitions between bands is already over 1 at 0.3 eV, the lowest energy that is looked at, so no onset is given. A clear window, in which it stays under 1 just above the plasmon, is looked for only where the plasmon lies under 5 eV.", "Between 0.5 and 5 eV, a small sphere of it in water absorbs with its most prominent peak at 1.46 eV, where its cross-section for each volume is 47 μm² per μm³ and ε is −3.2 + 2.4i for the polarisation that absorbs most. The sphere's plasmon needs ε₁ near −3.5 and a small ε₂.", "From 5.87 eV to 6.12 eV, ε₁ is negative for one polarisation and positive for another. But to count as hyperbolic it has to be larger in size than ε₂ in both, and no such range is 0.05 eV wide. Within that stretch it comes nearest at 5.99 eV, where ε is 0.69 + 8.5i along a, −0.69 + 8.1i along b and 0.11 + 7.7i along c."]}, "run_times": {"this_property": ["r²SCAN+rVV10 single point with independent-particle optics (8 atoms, 240 k-points, 120-point k-mesh for the optics, 167 bands, k·p interpolation between the k-points): 2.6 min on 4 vCPUs (Intel Xeon)."]}}